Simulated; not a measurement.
{"material": "La(001) on B-ended W₂B(001) (CuAl₂ structure)", "family": "metal films on borides", "design": {"metal": "La(001)", "substrate": "W2B(001):B"}, "interface": "La(001) on B-ended W₂B(001) (CuAl₂ structure)", "metal_structure": "fcc", "model": "A clean film on a clean face, at 0 K. It is strained to a common cell with at least six of its atoms to a layer, and never to a smaller one or a multiple of that, even where the two lattices match, so it usually meets the face at many different sites. The work of adhesion is the work to part them, or twice the metal's surface energy if that is less. The contact angle follows from it by the Young–Dupré equation.", "method": "r²SCAN+rVV10 with PAW at 450 eV, in the DFT code. The learned potential PET-MAD searched for the face's reconstruction and the film's placing, and DFT relaxed the lowest that it found, with the ceramic's lower half held and the film's outer layers rigid. There is no dipole correction. Each material's crystal and surface energy, and an insulator's band edges, were calculated once beforehand, and aren't among this design's timed runs.", "check_against_measurements": {"summary": "The work of adhesion was compared with published wetting, mostly read at second hand (Samsonov 1973, Passerone 2006 and 2007, and others). Nearly all is of liquid drops, whose works were divided by 0.78, the median ratio of the liquids' measured tensions to the calculated surface energies. On 18 pairs, changes were 1.21 J/m² off, against 1.36 for predicting none. All 18 were calculated to wet fully, though 13 were measured at over 90°, perhaps on oxidised faces. Each value is then twice the metal's surface energy, whatever the substrate. With one disputed pair, Cu on TiB₂, the method is no better than predicting no change. The height is unchecked. Those pairs are all on TiB₂, ZrB₂ and HfB₂, so the other borides are unchecked, as are films of Sb, Bi and compounds.", "properties": {"work of adhesion": {"bar": "missed, with an error in a change of 1.21 J/m² where at most 0.45 was allowed, and 55% of signs right where 80% were needed", "least_change_taken_as_resolved": "1.3 J/m²"}}}, "warnings": ["This face's ending names its highest atoms, or an ionic crystal's highest cation, which needn't make up its whole outer plane."], "caution": "Some of these results are doubtful; see the notes after them.", "work_of_adhesion_J_per_m2": 1.68, "work_to_part_J_per_m2": 3.02, "work_to_part_before_sides_relax_J_per_m2": 3.61, "work_to_part_by_PET_MAD_J_per_m2": 2.53, "given_back_as_sides_relax_J_per_m2": {"film": 0.36, "ceramic": 0.23}, "contact_angle_degrees": 0, "metal_surface_energy_J_per_m2": 0.84, "ceramic_surface_energy_mean_of_both_faces_J_per_m2": 3.58, "first_layer_above_highest_ceramic_atom_angstrom": 1.74, "first_layer_to_nearest_ceramic_atom": {"La–W": {"least_angstrom": 2.88, "mean_angstrom": 3.06, "film_atoms": 9, "film_atoms_near_the_least": 6, "near_means_within_angstrom": 0.35}, "La–B": {"least_angstrom": 2.75, "mean_angstrom": 2.9, "film_atoms": 9, "film_atoms_near_the_least": 8, "near_means_within_angstrom": 0.35}}, "in_the_top_angstrom_of_a_cell_of_the_bare_face": "2 B and 4 W", "area_angstrom2": 123.2, "film_principal_strains": [0.0005, 0.0005], "angle_as_laid_between_film_shortest_in_plane_bond_and_face_shortest_repeat_degrees": 0.0, "k_mesh": [3, 3, 1], "crystals": ["W₂B is indexed in I4/mcm, with a = 5.551 Å, c = 4.748 Å, as DFT relaxed it. It started from the Crystallography Open Database's entry 1511333, which PET-MAD relaxed first."], "structure_relaxed_by_PET_MAD": {"cell_angstrom": [[11.102, 0.0, 0.0], [0.0, 11.102, 0.0], [0.0, 0.0, 29.154]], "elements": ["W", "W", "W", "W", "W", "W", "W", "W", "W", "W", "W", "W", "W", "W", "W", "W", "B", "B", "B", "B", "B", "B", "B", "B", "W", "W", "W", "W", "W", "W", "W", "W", "W", "W", "W", "W", "W", "W", "W", "W", "B", "B", "B", "B", "B", "B", "B", "B", "W", "W", "W", "W", "W", "W", "W", "W", "W", "W", "W", "W", "W", "W", "W", "W", "B", "B", "B", "B", "B", "B", "B", "B", "W", "W", "W", "W", "W", "W", "W", "W", "W", "W", "W", "W", "W", "W", "W", "W", "B", "B", "B", "B", "B", "B", "B", "B", "La", "La", "La", "La", "La", "La", "La", "La", "La", "La", "La", "La", "La", "La", "La", "La", "La", "La", "La", "La", "La", "La", "La", "La", "La", "La", "La", "La", "La", "La", "La", "La", "La", "La", "La", "La"], "positions_angstrom": [[4.522, 1.905, 5.502], [4.522, 7.456, 5.502], [10.073, 1.905, 5.502], [10.073, 7.456, 5.502], [1.036, 3.651, 5.5], [1.036, 9.202, 5.5], [6.587, 3.651, 5.5], [6.587, 9.202, 5.5], [1.902, 1.037, 5.5], [1.902, 6.588, 5.5], [7.453, 1.037, 5.5], [7.453, 6.588, 5.5], [3.643, 4.522, 5.502], [3.643, 10.073, 5.502], [9.194, 4.522, 5.502], [9.194, 10.073, 5.502], [2.777, 2.777, 6.728], [2.777, 8.328, 6.728], [8.328, 2.777, 6.728], [8.328, 8.328, 6.728], [0.0, 0.002, 6.361], [0.0, 5.552, 6.361], [5.551, 0.002, 6.361], [5.551, 5.552, 6.361], [1.798, 4.615, 7.799], [1.798, 10.165, 7.799], [7.349, 4.615, 7.799], [7.349, 10.165, 7.799], [3.756, 0.938, 7.797], [3.756, 6.488, 7.797], [9.306, 0.938, 7.797], [9.306, 6.488, 7.797], [4.614, 3.754, 7.798], [4.614, 9.304, 7.798], [10.165, 3.754, 7.798], [10.165, 9.304, 7.798], [0.937, 1.797, 7.798], [0.937, 7.348, 7.798], [6.488, 1.797, 7.798], [6.488, 7.348, 7.798], [0.0, 0.0, 9.002], [0.0, 5.551, 9.002], [5.551, 0.0, 9.002], [5.551, 5.551, 9.002], [2.775, 2.775, 9.002], [2.775, 8.326, 9.002], [8.326, 2.775, 9.002], [8.326, 8.326, 9.002], [4.596, 1.833, 10.195], [4.597, 7.385, 10.212], [10.148, 1.834, 10.212], [10.155, 7.391, 10.21], [0.944, 3.726, 10.217], [0.945, 9.264, 10.202], [6.488, 3.704, 10.168], [6.509, 9.263, 10.217], [1.831, 0.954, 10.208], [1.836, 6.498, 10.218], [7.395, 0.937, 10.204], [7.389, 6.507, 10.194], [3.701, 4.613, 10.206], [3.719, 10.15, 10.209], [9.272, 4.607, 10.194], [9.263, 10.156, 10.219], [2.763, 2.804, 11.435], [2.778, 8.292, 11.443], [8.33, 2.742, 11.416], [8.338, 8.347, 11.463], [-0.032, 0.005, 11.42], [0.022, 5.563, 11.44], [5.579, -0.013, 11.409], [5.518, 5.553, 11.391], [1.83, 4.608, 12.636], [1.806, 10.136, 12.502], [7.345, 4.574, 12.456], [7.38, 10.162, 12.635], [3.75, 0.974, 12.51], [3.732, 6.505, 12.641], [9.281, 0.957, 12.642], [9.262, 6.486, 12.539], [4.611, 3.712, 12.528], [4.597, 9.282, 12.53], [10.119, 3.758, 12.529], [10.168, 9.266, 12.586], [0.953, 1.821, 12.533], [0.936, 7.389, 12.591], [6.486, 1.832, 12.526], [6.53, 7.341, 12.531], [0.046, 0.019, 13.401], [0.0, 5.548, 13.464], [5.513, -0.025, 13.405], [5.56, 5.544, 13.423], [2.752, 2.739, 13.406], [2.794, 8.374, 13.4], [8.319, 2.788, 13.418], [8.322, 8.329, 13.456], [13.16, 6.766, 15.532], [14.996, 4.165, 15.488], [13.882, 11.107, 15.152], [10.033, 7.278, 15.494], [11.024, 3.1, 15.239], [9.538, 10.388, 15.534], [16.984, 8.269, 15.24], [18.705, 4.839, 15.314], [18.008, 12.263, 15.48], [15.289, 9.818, 18.293], [15.922, 6.136, 18.208], [16.242, 2.17, 18.248], [11.673, 8.929, 18.258], [12.389, 5.146, 18.189], [12.593, 1.424, 18.305], [7.901, 9.736, 18.211], [8.813, 6.135, 18.12], [9.031, 2.094, 18.199], [14.059, 7.594, 21.039], [14.059, 3.893, 21.039], [14.059, 11.294, 21.039], [10.359, 7.594, 21.039], [10.359, 3.893, 21.039], [10.359, 11.294, 21.039], [17.76, 7.594, 21.039], [17.76, 3.893, 21.039], [17.76, 11.294, 21.039], [15.91, 9.444, 23.654], [15.91, 5.744, 23.654], [15.91, 2.043, 23.654], [12.209, 9.444, 23.654], [12.209, 5.744, 23.654], [12.209, 2.043, 23.654], [8.508, 9.444, 23.654], [8.508, 5.744, 23.654], [8.508, 2.043, 23.654]]}, "structure_relaxed_by_DFT": {"cell_angstrom": [[11.102, 0.0, 0.0], [0.0, 11.102, 0.0], [0.0, 0.0, 29.154]], "elements": ["W", "W", "W", "W", "W", "W", "W", "W", "W", "W", "W", "W", "W", "W", "W", "W", "B", "B", "B", "B", "B", "B", "B", "B", "W", "W", "W", "W", "W", "W", "W", "W", "W", "W", "W", "W", "W", "W", "W", "W", "B", "B", "B", "B", "B", "B", "B", "B", "W", "W", "W", "W", "W", "W", "W", "W", "W", "W", "W", "W", "W", "W", "W", "W", "B", "B", "B", "B", "B", "B", "B", "B", "W", "W", "W", "W", "W", "W", "W", "W", "W", "W", "W", "W", "W", "W", "W", "W", "B", "B", "B", "B", "B", "B", "B", "B", "La", "La", "La", "La", "La", "La", "La", "La", "La", "La", "La", "La", "La", "La", "La", "La", "La", "La", "La", "La", "La", "La", "La", "La", "La", "La", "La", "La", "La", "La", "La", "La", "La", "La", "La", "La"], "positions_angstrom": [[4.522, 1.905, 5.502], [4.522, 7.456, 5.502], [10.073, 1.905, 5.502], [10.073, 7.456, 5.502], [1.036, 3.651, 5.5], [1.036, 9.202, 5.5], [6.587, 3.651, 5.5], [6.587, 9.202, 5.5], [1.902, 1.037, 5.5], [1.902, 6.588, 5.5], [7.453, 1.037, 5.5], [7.453, 6.588, 5.5], [3.643, 4.522, 5.502], [3.643, 10.073, 5.502], [9.194, 4.522, 5.502], [9.194, 10.073, 5.502], [2.777, 2.777, 6.728], [2.777, 8.328, 6.728], [8.328, 2.777, 6.728], [8.328, 8.328, 6.728], [0.0, 0.002, 6.361], [0.0, 5.552, 6.361], [5.551, 0.002, 6.361], [5.551, 5.552, 6.361], [1.798, 4.615, 7.799], [1.798, 10.165, 7.799], [7.349, 4.615, 7.799], [7.349, 10.165, 7.799], [3.756, 0.938, 7.797], [3.756, 6.488, 7.797], [9.306, 0.938, 7.797], [9.306, 6.488, 7.797], [4.614, 3.754, 7.798], [4.614, 9.304, 7.798], [10.165, 3.754, 7.798], [10.165, 9.304, 7.798], [0.937, 1.797, 7.798], [0.937, 7.348, 7.798], [6.488, 1.797, 7.798], [6.488, 7.348, 7.798], [0.0, 0.0, 9.002], [0.0, 5.551, 9.002], [5.551, 0.0, 9.002], [5.551, 5.551, 9.002], [2.775, 2.775, 9.002], [2.775, 8.326, 9.002], [8.326, 2.775, 9.002], [8.326, 8.326, 9.002], [4.591, 1.82, 10.191], [4.6, 7.375, 10.203], [10.143, 1.83, 10.203], [10.16, 7.391, 10.192], [0.955, 3.725, 10.204], [0.954, 9.274, 10.189], [6.501, 3.719, 10.182], [6.506, 9.276, 10.205], [1.825, 0.956, 10.202], [1.844, 6.5, 10.208], [7.381, 0.95, 10.201], [7.381, 6.501, 10.193], [3.72, 4.599, 10.199], [3.727, 10.146, 10.203], [9.27, 4.599, 10.192], [9.269, 10.163, 10.21], [2.762, 2.798, 11.421], [2.785, 8.294, 11.413], [8.332, 2.767, 11.396], [8.336, 8.344, 11.378], [-0.031, 0.008, 11.398], [0.017, 5.559, 11.356], [5.574, -0.013, 11.412], [5.543, 5.557, 11.374], [1.815, 4.62, 12.597], [1.795, 10.118, 12.497], [7.32, 4.544, 12.524], [7.396, 10.141, 12.602], [3.763, 0.991, 12.537], [3.751, 6.509, 12.606], [9.284, 0.974, 12.606], [9.296, 6.52, 12.519], [4.583, 3.738, 12.518], [4.588, 9.288, 12.528], [10.133, 3.776, 12.526], [10.139, 9.274, 12.559], [0.965, 1.814, 12.526], [0.949, 7.362, 12.558], [6.511, 1.813, 12.523], [6.554, 7.357, 12.526], [0.029, 0.015, 13.385], [-0.009, 5.547, 13.603], [5.535, -0.044, 13.42], [5.572, 5.59, 13.457], [2.73, 2.761, 13.422], [2.79, 8.353, 13.392], [8.366, 2.797, 13.455], [8.326, 8.315, 13.594], [13.389, 6.642, 15.488], [15.281, 3.936, 15.472], [13.792, 11.002, 15.154], [10.453, 7.671, 15.414], [11.166, 3.056, 15.217], [9.439, 10.599, 15.497], [16.944, 8.38, 15.219], [19.274, 5.374, 15.151], [17.869, 12.464, 15.473], [15.702, 9.269, 18.535], [15.846, 5.604, 18.388], [15.598, 1.705, 18.367], [12.103, 9.319, 18.317], [11.948, 5.403, 18.268], [12.052, 1.817, 18.524], [8.188, 9.178, 18.264], [8.315, 5.557, 18.507], [8.41, 1.956, 18.385], [13.877, 7.396, 20.894], [13.877, 3.695, 20.894], [13.877, 11.096, 20.894], [10.177, 7.396, 20.894], [10.177, 3.695, 20.894], [10.177, 11.096, 20.894], [17.578, 7.396, 20.894], [17.578, 3.695, 20.894], [17.578, 11.096, 20.894], [15.728, 9.246, 23.509], [15.728, 5.545, 23.509], [15.728, 1.845, 23.509], [12.027, 9.246, 23.509], [12.027, 5.545, 23.509], [12.027, 1.845, 23.509], [8.326, 9.246, 23.509], [8.326, 5.545, 23.509], [8.326, 1.845, 23.509]]}, "work_of_adhesion_is_capped": "The calculated work to part is larger than the metal's own work of cohesion, so the work of adhesion is the latter. The work to part is the interface's, and a margin of under about 0.1 J/m² doesn't settle which would break first.", "notes_on_the_results": {"warnings": ["The first layer's atoms have moved sideways against one another by 1.2 Å in rms, so that layer has turned or rearranged under the rest of the film, and the results are for that structure. In PET-MAD this placing takes 2.53 J/m² to part, against a median of 2.47 for all 16.", "The ceramic's top, from which the height is taken, is at its highest B, and 0.32 Å above the bare face's. Of the atoms in its outer 1 Å, 8 of 8 B have risen by 0.11 to 0.32 Å. The rest have kept their heights within 0.1 Å."]}, "run_times": ["search of a film's placings with PET-MAD (132 atoms): 139 s on 16 vCPUs (AMD EPYC).", "r²SCAN+rVV10 relaxation of a slab, 5 runs (36 to 132 atoms): 116 to 3,633 s each on 16 vCPUs (AMD EPYC, Intel Xeon)."]}